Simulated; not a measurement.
{"formula": "CdUO4", "space_group": "Cmmm", "property": "Seebeck coefficient against doping and temperature", "of": {"carriers": "electrons"}, "method": {"name": "Boltzmann equation at a constant relaxation time, on r²SCAN's bands with spin–orbit coupling", "program": "The DFT code and BoltzTraP2 26.3.1", "known_error": "In our only tests with gaps over 1 eV in r²SCAN, on three oxides and TiCoSb, whose gaps reach 2.2 eV, it fell short of all 14 measured coefficients, typically by a third."}, "notes": ["BoltzTraP2 interpolated the bands from 135 k-points that symmetry leaves distinct, and misses further points near the edges by about 1 meV.", "Each mass is that of one parabolic band with as many electrons and the same conductivity or Seebeck coefficient.", "While one sign of carrier conducts, the coefficient depends on how the relaxation time changes with energy, and not on its length. The second set of values has scattering in proportion to the density of states, which in doped crystals missed measurements by more, nearly always falling short, and sometimes had the wrong sign.", "Doping only moves the Fermi level in the static crystal's bands, which is crude at 10²¹ per cm³. Phonon drag and polarons are left out, and whether the crystal can be so doped or so heated isn't calculated.", "The remaining notes are on the crystal's structure and ground state.", "Where empty 5f levels set the gap, that in r²SCAN can be far narrower than a hybrid functional's, and we haven't tested it against measurement.", "With spin–orbit coupling a gap in r²SCAN is usually too narrow, so it needn't be nearer the real one than the gap without."], "caution": "Some of these results are doubtful; see the notes after them.", "values": {"net_doping_per_cm3": [1e+18, 1e+19, 1e+20, 1e+21], "seebeck_coefficient_microvolt_per_K": {"300 K": [-787, -588, -390, -197], "600 K": [-829, -631, -432, -232], "900 K": [-843, -646, -447, -246]}, "seebeck_coefficient_with_scattering_by_density_of_states_microvolt_per_K": {"300 K": [-735, -536, -341, -166], "600 K": [-809, -610, -412, -215], "900 K": [-828, -632, -434, -233]}, "seebeck_coefficient_by_axis_microvolt_per_K": {"a": {"300 K": [-724, -525, -328, -135], "600 K": [-806, -607, -409, -215], "900 K": [-839, -645, -447, -249]}, "b": {"300 K": [-720, -521, -323, -127], "600 K": [-791, -592, -394, -198], "900 K": [-820, -629, -431, -233]}, "c": {"300 K": [-799, -600, -402, -206], "600 K": [-833, -634, -436, -234], "900 K": [-844, -647, -448, -247]}}, "conductivity_over_relaxation_time_1e18_per_ohm_m_s": {"300 K": [0.003, 0.03, 0.3, 2.8], "600 K": [0.0021, 0.021, 0.21, 2.0], "900 K": [0.0015, 0.015, 0.15, 1.4]}, "conductivity_over_relaxation_time_by_axis_1e18_per_ohm_m_s": {"a": {"300 K": [0.00046, 0.0046, 0.045, 0.34], "600 K": [0.00022, 0.0022, 0.022, 0.2], "900 K": [0.00015, 0.0015, 0.015, 0.14]}, "b": {"300 K": [0.00092, 0.0092, 0.089, 0.67], "600 K": [0.00041, 0.0041, 0.04, 0.35], "900 K": [0.00026, 0.0026, 0.026, 0.24]}, "c": {"300 K": [0.0075, 0.075, 0.75, 7.3], "600 K": [0.0056, 0.056, 0.55, 5.3], "900 K": [0.0041, 0.041, 0.4, 3.8]}}, "undoped_seebeck_coefficient_microvolt_per_K": {"900 K": 526}, "undoped_seebeck_coefficient_with_scattering_by_density_of_states_microvolt_per_K": {"900 K": 679}, "undoped_seebeck_coefficient_by_axis_microvolt_per_K": {"a": {"900 K": 914}, "b": {"900 K": 985}, "c": {"900 K": 357}}, "undoped_conductivity_over_relaxation_time_1e18_per_ohm_m_s": {"900 K": 9.8e-05}, "undoped_conductivity_over_relaxation_time_by_axis_1e18_per_ohm_m_s": {"a": {"900 K": 2.3e-05}, "b": {"900 K": 5.9e-05}, "c": {"900 K": 0.00021}}, "undoped_carriers_of_each_sign_per_cm3": {"900 K": 1.8e+16}, "fermi_level_above_the_conduction_band_bottom_eV": {"300 K": [-0.18, -0.12, -0.06, 0.01], "600 K": [-0.41, -0.29, -0.17, -0.04], "900 K": [-0.65, -0.48, -0.3, -0.11]}, "conductivity_mass_in_electron_masses": {"300 K": [9.5, 9.5, 9.5, 10], "600 K": [14, 14, 14, 14], "900 K": [19, 19, 19, 20]}, "seebeck_mass_in_electron_masses": {"300 K": [9.7, 9.7, 9.7, 9.3], "600 K": [6.7, 6.7, 6.7, 6.3], "900 K": [5.0, 5.0, 5.0, 4.7]}, "highest_power_factor_over_relaxation_time_1e10_W_per_m_K2_s": {"300 K": 11, "600 K": 10, "900 K": 8.5}, "doping_at_that_power_factor_per_cm3": {"300 K": 1e+21, "600 K": 1e+21, "900 K": 1e+21}, "seebeck_coefficient_at_that_power_factor_microvolt_per_K": {"300 K": -197, "600 K": -232, "900 K": -246}, "gap_of_these_bands_eV": 1.9}, "structure": {"cell": {"a": 6.871, "b": 7.059, "c": 3.526}, "sites": [["Cd", "2a", 0, 0, 0], ["U", "2c", 0.5, 0, 0.5], ["O", "4h", 0.217, 0, 0.5], ["O", "4i", 0, 0.32, 0]], "relaxed_in": "r²SCAN", "starting_structure": "a measured one from the Crystallography Open Database"}, "ground_state": {"method": "r²SCAN", "program": "dft", "energy_above_hull_meV_per_atom": 0, "magnetic_order": "none"}, "notes_on_the_results": {"notes": ["The electrons are so heavy that they may hop rather than move in bands, which the calculation assumes.", "The bands have a gap of 1.90 eV, against a gap of 2.20 eV without spin–orbit coupling. r²SCAN puts empty f bands too low and filled ones too high, so these results would be unreliable if the narrow f bands of U lay near a band edge, which this calculation doesn't tell.", "Within 0.3 eV of their bottom, the conduction bands have minima at the zone-boundary point k = (0, 1, 0) (one valley) and at the zone-boundary point k = (0, 1, 0.5) (one valley, 0.14 eV higher). Here k is in the reciprocal axes of the conventional cell. Valleys with a barrier of under 15 meV between them count as one.", "The electrons are so heavy that their band is probably the f band of U, so these values are unreliable.", "The undoped values hang on the gap, and the coefficient above all on the assumption that electrons and holes have the same relaxation time. At 900 K they hold only for a perfect crystal, since a real one's defects can outnumber so few carriers. At 900 K the coefficient can be tens of μV/K off, since the sums count no state over 18 kT from the Fermi level. At 300 and 600 K the gap is too wide for the sums to give them.", "The values without an axis are for grains of all orientations side by side. It can conduct under 5% as well along a as it does at best, so the coefficient there is of little use.", "The highest power factor is sought among the dopings of 10¹⁷ to 10²¹ per cm³ that give the coefficient the carriers' own sign, and leave the Fermi level within 0.5 eV of the gap. At 300, 600 and 900 K it is still rising at one of those limits."]}, "run_times": {"this_property": ["r²SCAN+SOC single point with band energies, 2 runs (6 atoms, 120 k-points): 5 s (bands at 83 k-points) and 10 s (bands at 84 k-points) on 16 vCPUs.", "BoltzTraP2, band interpolation and Boltzmann transport (6 atoms, 7 bands, 135 irreducible k-points): 5 s on 4 vCPUs (AMD EPYC).", "BoltzTraP2, band interpolation and search for valleys (6 atoms, 7 bands, 135 irreducible k-points): 2 s on 4 vCPUs (AMD EPYC).", "Together these used 4.5 vCPU-minutes."]}}